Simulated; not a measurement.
{"formula": "Zr2CSb", "space_group": "R-3m", "property": "relaxed structure and formation energy", "method": {"name": "r²SCAN", "program": "dft", "known_error": "On compounds other than oxides and halides in our tests, it missed measured formation enthalpies by 0.06 eV per atom and volumes by 1.6% on average. Its competing phases and elements may have used any of our builds. Put on one zero, their energies agreed within 0.13 meV per atom in nine of ten, but about one magnetic run in fifty ended in another state."}, "notes": ["A learned potential took the relaxation's first steps, and DFT finished it. No distortion of lower symmetry was looked for, except any that an order of spins or orbitals brings, so the crystal may be unstable against one.", "The values with spin–orbit coupling rest on a further run, with no atom moved. All the others leave it out.", "The hull is built from a list of measured and predicted phases of these elements, in the same method. Most of those were relaxed by a learned potential and then loosely by DFT, which in a few left the potential's cell as it was.", "In our tests the cohesive energies of 22 transition metals missed by 0.4 eV per atom on average, and a compound carries its elements' errors in proportion.", "The states at the Fermi level are averaged over about 0.1 eV.", "The formation energy is relative to ω-Zr (lower in r²SCAN than its usual form), graphite and rhombohedral Sb."], "values": {"formation_energy_eV_per_atom": -0.834, "energy_above_hull_meV_per_atom": 84, "cohesive_energy_eV_per_atom": 6.22, "band_gap_eV": 0.0, "states_at_fermi_level_per_eV_per_atom": 0.51, "unenhanced_sommerfeld_coefficient_mJ_per_K2_per_mol_of_atoms": 1.19, "density_g_per_cm3": 7.19, "volume_Å3_per_atom": 18.27, "magnetic_order": "none", "formation_energy_with_spin_orbit_eV_per_atom": -0.835, "band_gap_with_spin_orbit_eV": 0.0, "states_at_fermi_level_with_spin_orbit_per_eV_per_atom": 0.51, "dimensions_of_bonding": 3, "is_polar": false, "nearest_neighbours_Å": {"Zr–C": 2.33, "Zr–Sb": 3.05}, "neighbours": {"Zr": "3 C at 2.33 Å, 3 Sb at 3.05 Å and 9 Zr (3 at 3.12 and 6 at 3.47 Å)", "C": "6 Zr at 2.33 Å [CZr₆ octahedron, angles 84 to 96°]", "Sb": "6 Zr at 3.05 Å and 6 Sb at 3.47 Å [cuboctahedron]"}, "lowest_mixture_of_other_formulas": [{"formula": "Zr3C2Sb", "space_group": "P6_3/mmc", "share_of_atoms": 0.75, "formation_energy_eV_per_atom": -0.952, "structure_is_from": "OQMD"}, {"formula": "ZrSb", "space_group": "Cmcm", "share_of_atoms": 0.25, "formation_energy_eV_per_atom": -0.814, "structure_is_from": "the Materials Project"}], "energy_above_that_mixture_meV_per_atom": 84}, "structure": {"cell": {"a": 3.472, "c": 21.004}, "sites": [["Zr", "6c", 0, 0, 0.2764], ["C", "3a", 0, 0, 0], ["Sb", "3b", 0, 0, 0.5]], "relaxed_in": "r²SCAN", "before_relaxation": {"source": "a calculated one from the Alexandria database", "space_group": "R-3m", "cell": {"a": 3.458, "c": 21.396}, "sites": [["Zr", "6c", 0, 0, 0.2771], ["C", "3a", 0, 0, 0], ["Sb", "3b", 0, 0, 0.5]]}}, "notes_on_the_results": {"notes": ["Through its 3 C, Zr shares edges with 3 Zr, and corners with 9 Zr (Zr–C–Zr 96 to 180°). That count leaves out Sb.", "Another structure of this formula, one from Alexandria in space group P6_3/mmc, lies 70 meV per atom below the crystal. That structure has a formation energy of −0.904 eV per atom and 18.0 Å³ per atom, and is listed with 8 atoms in its primitive cell. On its own mesh of k-points, that structure's gap is zero in r²SCAN.", "No lower state came from starting with parallel or opposed spins."]}, "run_times": {"relaxation_and_ground_state": ["The learned potential PET-MAD, first guess at the structure, which DFT may not use (4 atoms): 16 s on 4 vCPUs (Intel Xeon).", "r²SCAN single point, 8 runs: from 4 s (4 atoms, 400 k-points, light settings) to 16 s (8 atoms, 200 k-points, spin-polarised, light settings) on 4 vCPUs (Intel Xeon), summing to 66 s.", "r²SCAN relaxation (4 atoms, 578 k-points, 6 steps): 9 s on 4 vCPUs (Intel Xeon).", "r²SCAN relaxation (4 atoms, 3,200 k-points, 5 steps): 12 s on 16 vCPUs (Intel Xeon).", "r²SCAN single point with band energies (4 atoms, 722 k-points, bands at 319 k-points): 12 s on 4 vCPUs (Intel Xeon).", "r²SCAN single point with density of states (4 atoms, 2,646 k-points): 27 s on 4 vCPUs (Intel Xeon).", "r²SCAN+SOC single point with density of states (4 atoms, 2,646 k-points): 19 s on 16 vCPUs (Intel Xeon).", "Together these used 17 vCPU-minutes."]}}